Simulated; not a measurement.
{"formula": "Ti3NbFe4", "space_group": "P4/mmm", "property": "electric field gradients and quadrupole couplings", "method": {"name": "r²SCAN", "program": "dft", "known_error": "In our tests on 74 crystals, none a known magnet or with a U, 83 quadrupole couplings lay typically 10% from the measured ones, but small ones can be far off, and in four salts with nearly degenerate d orbitals Fe's Mössbauer splittings were mostly 1.6 to 3 times too large."}, "notes": ["The gradients are for atoms at rest. Vzz is the tensor's principal value of largest size. A coupling is the size of eQVzz/h, for the isotope's tabulated quadrupole moment Q (Stone, IAEA, INDC(NDS)-0833, 2021). A site's number counts its element's sites in the structure's order.", "The gradients are those of the magnetic state, whose order, uneven filling of the orbitals or slight distortion can give a site a gradient or an asymmetry that the structure's symmetry forbids. Where it makes a site's atoms differ, the largest is given. An NQR line leaves out the hyperfine field of that order, which would split it.", "The remaining notes are on the crystal's structure and ground state.", "r²SCAN puts the magnetic metals Cr, Fe and Co too low in energy beside many of their compounds, so one that has been made can seem unstable, most of all where that element is among its competing phases.", "r²SCAN can give a metal moments that are too large, or that the real one lacks, and can choose the wrong order."], "caution": "Some of these results are doubtful; see the notes after them.", "structure": {"cell": {"a": 3.023, "c": 12.109}, "sites": [["Ti", "1a", 0, 0, 0], ["Ti", "2g", 0, 0, 0.2467], ["Nb", "1b", 0, 0, 0.5], ["Fe", "2h", 0.5, 0.5, 0.1235], ["Fe", "2h", 0.5, 0.5, 0.3714]], "relaxed_in": "r²SCAN", "starting_structure": "a calculated one from the Alexandria database"}, "values": {"sites": {"Ti1": {"Vzz_1e21_V_per_m2": 0.02}, "Ti2": {"Vzz_1e21_V_per_m2": -0.11, "asymmetry": 0.0, "isotope": "49Ti", "quadrupole_coupling_size_MHz": 0.684, "highest_NQR_line_MHz": 0.147}, "Nb": {"Vzz_1e21_V_per_m2": 0.35, "asymmetry": 0.0, "Vzz_axis": "along c", "isotope": "93Nb", "quadrupole_coupling_size_MHz": 2.74, "highest_NQR_line_MHz": 0.456}, "Fe1": {"Vzz_1e21_V_per_m2": -0.13, "asymmetry": 0.0}, "Fe2": {"Vzz_1e21_V_per_m2": 0.21, "asymmetry": 0.0}}}, "ground_state": {"method": "r²SCAN", "program": "dft", "energy_above_hull_meV_per_atom": 58, "magnetic_order": "ferrimagnetic"}, "notes_on_the_results": {"notes": ["At Nb, a coarser mesh of k-points changes the gradient by 7%.", "By Löwdin's projections, Nb's d orbitals hold 4.44 electrons, and dxy + dx²−y² − (dxz + dyz)/2 − dz² is +0.03, with z along the axis of Vzz. These counts move charge from anions to cations, so they compare only between sites with like neighbours, and to about 0.03 electron. A positive imbalance makes Vzz more positive, but uneven p orbitals, which aren't counted, often outweigh it.", "At Ti1, Ti2, Fe1 and Fe2, a coarser mesh of k-points may change the gradient by up to a quarter, or by 0.04 × 10²¹ V/m² where it is small.", "At Ti1 the asymmetry comes out as 0.00, and 49Ti's coupling and highest NQR line as 0.149 and 0.032 MHz. Only Vzz is given as a value, and it shows only that the gradient is near zero, since in a metal so small a one may be mostly the k-mesh's noise."]}, "run_times": {"this_property": ["r²SCAN single point with electric field gradients, 2 runs (8 atoms, spin-polarised): 51 s (1,734 k-points) and 91 s (3,610 k-points) on 16 vCPUs (AMD EPYC).", "r²SCAN single point (8 atoms, 768 k-points, spin-polarised): 1.8 min on 4 vCPUs (AMD EPYC).", "Together these used 45 vCPU-minutes."]}}